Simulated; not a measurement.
{"formula": "TaV2MoO6", "space_group": "R3", "property": "dielectric response", "method": {"name": "r²SCAN+U (U = 1 eV on V and 2.7 eV on Mo) finite displacements for the vibrations and the Born charges, by forces and Berry phases, and HSE06 perturbation theory for the electronic permittivity, at 0 K, in its magnetic order", "program": "dft", "known_error": "In our tests of this method on magnetic insulators in which HSE06 gave a value, most of them with a U, the electronic permittivity was typically 5% from the measured one (12 crystals, whose mean errors reached 10%), and the static one typically 7% (15, many measured at room temperature, whose mean errors reached 21%), but no tested crystal had a moment on a 4d or 5d metal."}, "notes": ["Perturbation theory here doesn't take r²SCAN with spin, so the electronic permittivity is HSE06's, on the same structure.", "The indices and the reflectance, at normal incidence, hold well below the gap and above the vibrations, and the polarisability is by Clausius and Mossotti's relation. A single permittivity is a mean over directions, and the single index and the reflectance follow from the mean electronic permittivity. The principal indices are listed lowest first, and the birefringence is their spread.", "Tensors have x along a and y in the plane of a and b, and a Born tensor is that of the atom at its site's listed position, with a row for each direction of the field. An element's sites are numbered in the structure's order.", "The listed frequencies are harmonic, at Γ and transverse, with each degenerate set given once. Stability away from Γ wasn't calculated.", "The static permittivity is for a cell that keeps its shape, so it leaves out any part from a piezoelectric strain.", "The values leave out spin–orbit coupling.", "The remaining notes are on the crystal's structure and ground state.", "The gap in r²SCAN+U may be too narrow, but a U on Mo or W can also open a gap in a crystal that is really a metal.", "r²SCAN+U can choose the wrong magnetic order, or give one to a crystal that really has none."], "caution": "The crystal's structure or ground state is in some doubt; see the notes after the results.", "values": {"static_permittivity": 15.3, "electronic_permittivity": 6.49, "ionic_permittivity": 8.76, "refractive_index": 2.55, "principal_refractive_indices": [2.52, 2.52, 2.601], "birefringence": 0.081, "reflectance_below_the_gap": 0.19, "electronic_polarisability_Å3_per_formula_unit": 17.4, "static_permittivity_tensor": [[14.6, 0, 0], [0, 14.6, 0], [0, 0, 16.7]], "electronic_permittivity_tensor": [[6.35, 0, 0], [0, 6.35, 0], [0, 0, 6.76]], "born_charges_e": [{"site": "Ta", "mean": 7.55, "tensor": [[7.49, -0.68, 0], [0.68, 7.49, 0], [0, 0, 7.67]]}, {"site": "V1", "mean": 1.59, "tensor": [[1.64, 0.04, 0], [-0.04, 1.64, 0], [0, 0, 1.48]]}, {"site": "V2", "mean": 1.17, "tensor": [[1.12, 0.12, 0], [-0.12, 1.12, 0], [0, 0, 1.27]]}, {"site": "Mo", "mean": 3.84, "tensor": [[3.63, 0.32, 0], [-0.32, 3.63, 0], [0, 0, 4.26]]}, {"site": "O1", "mean": -2.31, "tensor": [[-2.23, 0.5, -1.07], [0.18, -2.21, -0.04], [-0.97, 0.02, -2.49]]}, {"site": "O2", "mean": -2.41, "tensor": [[-1.77, -0.31, -0.67], [-0.13, -3.05, -0.84], [-0.88, -1.34, -2.41]]}], "infrared_active_frequencies_cm-1": [178, 179, 229, 234, 270, 297, 315, 328, 363, 371, 431, 449, 485, 504, 543, 544, 620, 713], "permittivity_that_each_adds": [1.73, 0.8, 0.01, 0.27, 0.09, 0.28, 0.56, 0.1, 0.52, 0.0, 0.87, 0.2, 1.4, 1.15, 0.19, 0.37, 0.21, 0.02], "other_optical_frequencies_cm-1": [], "highest_polar_longitudinal_frequency_cm-1": 727}, "structure": {"cell": {"a": 5.182, "c": 14.574}, "sites": [["Ta", "3a", 0, 0, 0], ["V", "3a", 0, 0, 0.1906], ["V", "3a", 0, 0, 0.6913], ["Mo", "3a", 0, 0, 0.5022], ["O", "9b", 0.0084, 0.7016, 0.0916], ["O", "9b", 0.0193, 0.3326, 0.5979]], "relaxed_in": "r²SCAN+U (U = 1 eV on V and 2.7 eV on Mo)", "starting_structure": "a calculated one from the Alexandria database"}, "ground_state": {"method": "r²SCAN+U", "program": "dft", "energy_above_hull_meV_per_atom": 69, "magnetic_order": "antiferromagnetic", "kind_of_order_is_decided_in_this_method": false}, "notes_on_the_results": {"notes": ["Of the 8.76 that the ions add to the mean permittivity, 1.73 comes from the vibration at 178 cm⁻¹ (kinetic energy 43% Ta, 28% V, 18% Mo and 11% O), 1.40 from that at 485 cm⁻¹ (89% O) and 1.15 from that at 504 cm⁻¹ (93% O). The polar vibrations' mean frequency, weighted by what each adds and taken over inverse squares, is 273 cm⁻¹.", "The lowest optical vibration's kinetic energy is 43% Ta, 28% V, 18% Mo and 11% O, and the highest one's 100% O.", "For comparison, the crystal was relaxed again and calculated wholly in PBEsol, with a U of 4.38 eV on Mo and 2.4 eV on V. Its volume there is 1.2% smaller. Its gap on the k-mesh is then 1.54 eV. That gives a mean electronic permittivity of 7.56 and a static one of 16.2, with the lowest vibration at 175 cm⁻¹. That relaxation, and any run in PBEsol with phonons or Berry phases, count in this record's times, but not in its values.", "The remaining notes are on the crystal's structure and ground state.", "The lowest calculated mixture of competing phases rests on the fitted energy of Mo, with which that metal's compounds are usually off by 0.1 eV for each of its atoms, and seldom by over 0.3. Alloys and other metal-rich compounds of Mo are left out in r²SCAN+U, and one of them might lower the mixture.", "The magnetic order is undecided, since the runs disagree on how the lowest states rank."]}, "run_times": {"this_property": ["r²SCAN+U finite-difference Γ-point phonons with their ground state (20 atoms, 81 k-points, spin-polarised): 7.0 min on 16 vCPUs (AMD EPYC).", "r²SCAN+U single point with Berry-phase polarisation, 21 runs (20 atoms, 6×6×6 k-mesh, spin-polarised): 15 to 81 s each on 16 vCPUs (AMD EPYC), summing to 22 min.", "HSE06 single point (20 atoms, 25 k-points, spin-polarised): 20 s on 16 vCPUs (AMD EPYC).", "HSE06 DFPT permittivity and Born charges with their ground state (20 atoms, 25 k-points, further k-points of its own for the field's response, spin-polarised): 3.2 min on 32 vCPUs (AMD EPYC).", "PBEsol+U single point (20 atoms, 49 k-points, spin-polarised): 12 s on 4 vCPUs (AMD EPYC).", "PBEsol+U single point (20 atoms, 242 k-points, spin-polarised): 13 s on 16 vCPUs (Intel Xeon).", "PBEsol+U relaxation (20 atoms, 49 k-points, spin-polarised, 6 steps): 13 s on 16 vCPUs (AMD EPYC).", "PBEsol+U single point with band energies, 3 runs (20 atoms, 242 k-points, spin-polarised): from 15 s (bands at 26 k-points) to 23 s (bands at 47 k-points) on 16 vCPUs (AMD EPYC), summing to 56 s.", "PBEsol+U DFPT Γ-point phonons, permittivity and Born charges with their ground state (20 atoms, 81 k-points, further k-points of its own for the field's response, spin-polarised): 1.8 min on 16 vCPUs (AMD EPYC).", "Together these used 10 vCPU-hours."]}}